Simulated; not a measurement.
{"formula": "YFeIrSi2", "space_group": "I-4m2", "property": "phonon-limited electrical resistivity", "method": {"name": "An attempt at harmonic phonons and their coupling to each spin's electrons by linear response in PBEsol, without spin–orbit coupling", "program": "dft", "known_error": "It leaves out magnons and disorder of the spins, and in our tests it gave 0.24 to 0.79 times the measured resistivities of seven magnets that are ordered at 300 K, and Fe's current a polarisation of 21%, against 77% measured in a film (arXiv:2412.20531)."}, "notes": ["It's in PBEsol since we don't run r²SCAN's linear response on magnets.", "The remaining notes are on the crystal's structure and ground state.", "r²SCAN puts the magnetic metals Cr, Fe and Co too low in energy beside many of their compounds, so one that has been made can seem unstable, most of all where that element is among its competing phases.", "r²SCAN can give a metal moments that are too large, or that the real one lacks, and can choose the wrong order."], "structure": {"cell": {"a": 4.016, "c": 9.793}, "sites": [["Y", "2a", 0, 0, 0], ["Fe", "2c", 0, 0.5, 0.25], ["Ir", "2d", 0, 0.5, 0.75], ["Si", "4e", 0, 0, 0.3736]], "relaxed_in": "r²SCAN", "starting_structure": "a calculated one from the Open Quantum Materials Database"}, "values": {"resistivity_300K_microohm_cm": null}, "ground_state": {"method": "r²SCAN", "program": "dft", "energy_above_hull_meV_per_atom": 11, "magnetic_order": "antiferromagnetic"}, "notes_on_the_results": {"notes": ["No value is given. PBEsol loses its moments, so the response would be of another state than the ground state's. Either state may be the real one."]}, "run_times": {"this_property": ["PBEsol single point, 2 runs (10 atoms): 15 s (72 k-points, spin-polarised) and 55 s (600 k-points) on 4 vCPUs (Intel Xeon).", "PBEsol single point (10 atoms, 600 k-points, spin-polarised): 10 s on 16 vCPUs (AMD EPYC).", "PBEsol relaxation (10 atoms, 240 k-points, 6 steps): 18 s on 16 vCPUs (Intel Xeon).", "Together these used 12 vCPU-minutes."]}}